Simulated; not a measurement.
{"formula": "Li3SnV4O12", "space_group": "P1", "property": "relaxed structure and formation energy", "method": {"name": "r²SCAN+U (U = 1 eV on V)", "program": "dft", "known_error": "On oxides and halides with a U in our tests, it missed measured formation enthalpies by 0.03 eV per atom and volumes by 1% on average. Its competing phases and elements may have used any of our builds. Put on one zero, their energies agreed within 0.13 meV per atom in nine of ten, but about one magnetic run in fifty ended in another state."}, "notes": ["A learned potential took the relaxation's first steps, and DFT finished it. No distortion of lower symmetry was looked for, except any that an order of spins or orbitals brings, so the crystal may be unstable against one.", "The values with spin–orbit coupling rest on a further run, with no atom moved and the spins started along c. All the others leave it out.", "The hull is built from a list of measured and predicted phases of these elements, in the same method. Most of those were relaxed by a learned potential and then loosely by DFT, which in a few left the potential's cell as it was.", "The energies of the metals with a U, and of O₂, F₂ and Cl₂, each have a shift that is fitted to measured formation enthalpies.", "A label such as Li1 counts that element's sites, in the structure's order.", "The formation energy is relative to bcc Li, grey Sn, V's fitted energy and O₂'s fitted energy.", "Our list of phases has no other structure of this formula, so none was compared.", "The relaxed crystal is itself among the listed phases, one from the Materials Project.", "In our tests on six oxides and oxyhalides of Ti or V with one d electron, the gap in r²SCAN with a U was 0.1 to 0.7 eV too narrow in three, but about 0.8 too wide in the three whose measured gaps are only 0.1 to 0.2 eV.", "r²SCAN+U can choose the wrong magnetic order, or give one to a crystal that really has none.", "A U can give moments to a compound with one d electron that really has none, as it does the metal SrVO₃, and VO₂, whose ions really pair."], "caution": "Some of these results are doubtful; see the notes after them.", "structure": {"cell": {"a": 5.059, "b": 5.401, "c": 7.284, "alpha": 84.9, "beta": 89.52, "gamma": 89.54}, "sites": [["Li", "1a", 0, 0, 0], ["Li", "1a", 0.0041, 0.0019, 0.4993], ["Li", "1a", 0.4875, 0.4782, 0.4984], ["Sn", "1a", 0.4983, 0.4848, 0.9986], ["V", "1a", 0.0115, 0.576, 0.7713], ["V", "1a", 0.4732, 0.0351, 0.3023], ["V", "1a", 0.5201, 0.0648, 0.7801], ["V", "1a", 0.9785, 0.5527, 0.2981], ["O", "1a", 0.1126, 0.6086, 0.5467], ["O", "1a", 0.1874, 0.9068, 0.2444], ["O", "1a", 0.2013, 0.2911, 0.866], ["O", "1a", 0.3009, 0.7799, 0.8702], ["O", "1a", 0.3209, 0.4146, 0.2443], ["O", "1a", 0.381, 0.0987, 0.5359], ["O", "1a", 0.6135, 0.1117, 0.0585], ["O", "1a", 0.677, 0.4081, 0.7468], ["O", "1a", 0.6817, 0.7888, 0.3568], ["O", "1a", 0.8024, 0.9088, 0.7379], ["O", "1a", 0.8166, 0.2927, 0.364], ["O", "1a", 0.8655, 0.6105, 0.0452]], "relaxed_in": "r²SCAN+U (U = 1 eV on V)", "before_relaxation": {"source": "a calculated one from the Alexandria database", "space_group": "P1", "cell": {"a": 5.136, "b": 5.472, "c": 7.412, "alpha": 84.99, "beta": 89.45, "gamma": 89.55}, "sites": [["Li", "1a", 0, 0, 0], ["Li", "1a", 0.0022, 0.0024, 0.4987], ["Li", "1a", 0.4928, 0.4808, 0.4979], ["Sn", "1a", 0.5014, 0.4839, 0.9981], ["V", "1a", 0.0122, 0.5764, 0.7721], ["V", "1a", 0.4766, 0.0387, 0.3017], ["V", "1a", 0.5188, 0.0654, 0.7812], ["V", "1a", 0.9829, 0.5562, 0.2967], ["O", "1a", 0.1155, 0.6055, 0.5457], ["O", "1a", 0.1903, 0.902, 0.2437], ["O", "1a", 0.2071, 0.288, 0.8639], ["O", "1a", 0.3026, 0.7774, 0.8697], ["O", "1a", 0.3254, 0.4104, 0.243], ["O", "1a", 0.3829, 0.0978, 0.5347], ["O", "1a", 0.6153, 0.11, 0.0563], ["O", "1a", 0.6799, 0.4074, 0.7462], ["O", "1a", 0.687, 0.7901, 0.3559], ["O", "1a", 0.8063, 0.9074, 0.7381], ["O", "1a", 0.8162, 0.2916, 0.3606], ["O", "1a", 0.869, 0.6085, 0.042]]}}, "values": {"formation_energy_eV_per_atom": -2.339, "energy_above_hull_meV_per_atom": 67, "band_gap_eV": 0.99, "density_g_per_cm3": 4.48, "volume_Å3_per_atom": 9.91, "magnetic_order": "ferromagnetic", "kind_of_order_is_decided_in_this_method": true, "net_moment_μB_per_formula_unit": 3.0, "formation_energy_with_spin_orbit_eV_per_atom": -2.338, "band_gap_with_spin_orbit_eV": 0.99, "dimensions_of_bonding": 3, "is_polar": true, "nearest_neighbours_Å": {"V–O": 1.66, "Sn–O": 2.0, "Li–O": 2.01}, "neighbours": {"Li1 and Li2": "6 O at 2.01 to 2.31 Å [LiO₆ octahedron, uneven bonds, angles 73 to 114°]", "Li3": "6 O at 2.06 to 2.20 Å [LiO₆ octahedron, angles 77 to 109°]", "Sn": "6 O at 2.00 to 2.12 Å [SnO₆ octahedron, angles 76 to 107°]", "V1": "6 O at 1.70 to 2.14 Å [VO₆ octahedron, uneven bonds, angles 78 to 102°]", "V2": "6 O (4 at 1.68 to 1.92 and 2 at 2.19 to 2.31 Å) [VO₆ octahedron, uneven bonds, angles 74 to 105°]", "V3 and V4": "6 O (1 at 1.66 to 1.69 and 5 at 1.91 to 2.20 Å) [VO₆ octahedron, uneven bonds, angles 77 to 101°]", "O1, O2, O9 and O10": "2 V (1 at 1.68 to 1.71 and 1 at 1.99 to 2.20 Å) and 2 Li at 2.03 to 2.31 Å", "O3 and O5": "2 V (1 at 1.89 to 1.93 and 1 at 2.14 to 2.19 Å), 1 Li at 2.05 to 2.10 Å and 1 Sn at 2.00 to 2.12 Å", "O4, O7, O8 and O12": "2 V at 1.92 to 2.14 Å, 1 Sn at 2.02 to 2.11 Å and 1 Li at 2.06 to 2.21 Å", "O6": "2 V at 1.82 and 1.91 Å and 2 Li at 2.01 and 2.12 Å", "O11": "2 V at 1.66 and 2.31 Å and 2 Li at 2.01 and 2.20 Å"}, "shortest_distances_of_other_pairs_Å": {"Li–V": 2.76, "Sn–V": 2.89, "V–V": 3.47, "Li–Li": 3.56, "Li–Sn": 3.63}, "lowest_mixture_of_other_formulas": [{"formula": "LiV2O5", "space_group": "Pnma", "share_of_atoms": 0.4, "formation_energy_eV_per_atom": -2.46, "structure_is_from": "the Materials Project"}, {"formula": "LiV3O6", "space_group": "Cm", "share_of_atoms": 0.25, "formation_energy_eV_per_atom": -2.506, "structure_is_by_analogy": true}, {"formula": "Li3VO4", "space_group": "Pmn2_1", "share_of_atoms": 0.2, "formation_energy_eV_per_atom": -2.5, "structure_is_from": "the Materials Project"}, {"formula": "SnO2", "space_group": "P4_2/mnm", "share_of_atoms": 0.15, "formation_energy_eV_per_atom": -1.968, "structure_is_from": "the Materials Project"}], "energy_above_that_mixture_meV_per_atom": 67}, "notes_on_the_results": {"notes": ["Through its 6 O, Li1 shares a face with 1 V, edges with 3 V, and corners with 2 Li (Li–O–Li 116 to 119°), 4 Sn and 3 V. Through its 6 O, Li2 shares a face with 1 V, edges with 3 V, and corners with 6 Li (Li–O–Li 116 to 123°) and 3 V. Through its 6 O, Li3 shares a face with 1 V, edges with 3 V, and corners with 4 Li (Li–O–Li 120 to 123°), 2 Sn and 3 V. Through its 6 O, Sn shares a face with 1 V, edges with 3 V, and corners with 6 Li and 3 V. Through its 6 O, each V shares faces with 0 to 1 Li and 0 to 1 Sn, edges with 1 to 3 Li and 0 to 2 Sn, and corners with 1 to 3 Li, 0 to 2 Sn and 6 V (V–O–V 130 to 153°).", "Occupations of the d shells' natural orbitals, out of 1 for each spin, with U = 1 eV on V: V1, majority 0.96, 0.36, 0.30, 0.27, 0.24 and minority 0.31, 0.27, 0.19, 0.18, 0.10; V2, majority 0.37 × 2, 0.33, 0.30, 0.28 and minority 0.36 × 2, 0.28 × 2, 0.26; V3, majority 0.96, 0.37, 0.28 × 2, 0.24 and minority 0.31, 0.26, 0.19 × 2, 0.11; V4, majority 0.95, 0.36, 0.27 × 2, 0.25 and minority 0.31, 0.26, 0.21, 0.20, 0.11.", "The electrons with a U may settle in several states, and this is the lowest that a search found in this cell.", "Whether the band gap is direct is left open, since the calculated cell is nearly 2 copies of a smaller one, whose bands it folds together."]}, "run_times": {"relaxation_and_ground_state": ["The learned potential PET-OMat, first guess at the structure, which DFT may not use (20 atoms): 11 s on 4 vCPUs (AMD EPYC).", "r²SCAN+U single point, 33 runs (spin-polarised): from 15 s (20 atoms, 54 k-points) to 65 s (40 atoms, 96 k-points) on 16 vCPUs (Intel Xeon), summing to 14 min.", "r²SCAN+U single point, 10 runs (20 atoms, light settings): from 22 s (32 k-points) to 54 s (36 k-points, spin-polarised) on 4 vCPUs (Intel Xeon), summing to 6.2 min.", "r²SCAN+U search for the lowest filling of the orbitals, 2 runs (20 atoms, 18 k-points, spin-polarised, light settings): 41 to 81 s each on 4 vCPUs (Intel Xeon).", "r²SCAN+U relaxation (20 atoms, 54 k-points, spin-polarised, 10 steps): 64 s on 16 vCPUs (Intel Xeon).", "r²SCAN+U single point with band energies, 4 runs (20 atoms, spin-polarised): from 14 s (32 k-points, bands at 22 k-points) to 58 s (192 k-points, bands at 134 k-points) on 16 vCPUs (Intel Xeon), summing to 2.8 min.", "r²SCAN+U+SOC single point with band energies (20 atoms, 32 k-points, bands at 22 k-points): 41 s on 16 vCPUs (Intel Xeon).", "Together these used 5.5 vCPU-hours."]}}